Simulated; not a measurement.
{"formula": "Sr2Ag4In5", "space_group": "Immm", "property": "plasma frequency and Fermi velocity", "method": {"name": "r²SCAN", "program": "The DFT code and BoltzTraP2 26.3.1", "known_error": "In our tests on 28 metals, its plasma frequencies missed the measured ones by 13% in the median and were mostly too high, most of all in the magnets Fe and FeSn, at 1.7 and 2.6 times the measured."}, "notes": ["BoltzTraP2 interpolated the bands from 6436 irreducible k-points. The sums over the Fermi surface are at 300 K, without spin–orbit coupling. The plasma frequency is Drude's, unscreened. All electrons are taken to have one mean free path λ, which isn't calculated. Correlations that make electrons heavier are left out."], "structure": {"cell": {"a": 6.068, "b": 9.236, "c": 9.578}, "sites": [["Sr", "4i", 0, 0, 0.2144], ["Ag", "8l", 0, 0.3392, 0.2536], ["In", "2b", 0, 0.5, 0.5], ["In", "8n", 0.2499, 0.3147, 0]], "relaxed_in": "r²SCAN", "starting_structure": "a calculated one from the Alexandria database"}, "values": {"plasma_frequency_eV": 4.78, "rms_fermi_velocity_1e5_m_per_s": 7.64, "resistivity_times_mean_free_path_1e-16_ohm_m2": 17.5, "lowest_plasma_frequency_eV": 4.41, "highest_plasma_frequency_eV": 5.09, "resistivity_times_mean_free_path_along_best_axis_1e-16_ohm_m2": 16.4, "resistivity_times_mean_free_path_along_worst_axis_1e-16_ohm_m2": 20.4}, "ground_state": {"method": "r²SCAN", "program": "dft", "energy_above_hull_meV_per_atom": 70, "magnetic_order": "none"}, "notes_on_the_results": {"notes": ["The plasma frequency is 5.09 eV along a, 4.80 along b and 4.41 along c, with a root mean square of 4.78. On their own k-mesh, these sums have 0.37 states per eV and atom at the Fermi level.", "The resistivity times λ is 16.4 × 10⁻¹⁶ Ω m² along a, 16.4 along b and 20.4 along c, with a harmonic mean of 17.5."]}, "run_times": {"this_property": ["r²SCAN single point with band energies, 17 runs (11 atoms, 180 k-points): from 11 s (bands at 54 k-points) to 52 s (bands at 1,136 k-points) on 16 vCPUs (AMD EPYC), summing to 10 min.", "BoltzTraP2, band interpolation and Boltzmann transport, 5 runs (11 atoms, 7 bands): from 7 s (54 irreducible k-points) to 46 s (2,272 irreducible k-points) on 4 vCPUs (AMD EPYC), summing to 87 s.", "BoltzTraP2, band interpolation and Boltzmann transport (11 atoms, 7 bands, 6,436 irreducible k-points): 3.5 min on 32 vCPUs (AMD EPYC).", "Together these used 4.6 vCPU-hours."]}}